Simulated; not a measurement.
{"formula": "Hf2Al", "space_group": "I4/mcm", "property": "phonon-limited electrical resistivity", "method": {"name": "Harmonic phonons and their coupling to the electrons by linear response in r²SCAN, without spin–orbit coupling, and then the Boltzmann equation, whose result our own script scales to the converged plasma energy", "program": "dft", "known_error": "In our tests it gave 0.35 to 1.6 times the measured resistivities of 37 compounds, and typically 0.85 times."}, "notes": ["The mesh of phonons stands for a supercell 16 Å wide. The electrons' smearing of 0.4 eV, with which the phonons were calculated, can hide a weak charge-density wave. For the sums over the Fermi surface, the phonons and their coupling were interpolated onto a much denser mesh.", "The resistivity that is given without an axis is the inverse of the conductivity's mean over directions, the mean free path is a mean too, and the plasma energy a root mean square.", "In our tests on 20 superconductors, λ in r²SCAN was typically 1.5 times the value inferred from experiment."], "caution": "Some of these results are doubtful; see the notes after them.", "structure": {"cell": {"a": 6.815, "c": 5.232}, "sites": [["Hf", "8h", 0.1513, 0.6513, 0], ["Al", "4a", 0, 0, 0.25]], "relaxed_in": "r²SCAN", "starting_structure": "a calculated one from the Materials Project"}, "values": {"resistivity_300K_microohm_cm": 47, "resistivity_by_axis_300K_microohm_cm": {"a": 66, "c": 30}, "resistivity_rise_300K_percent_per_K": 0.36, "resistivity_77K_microohm_cm": 8.9, "resistivity_of_8nm_wire_along_best_of_three_axes_300K_microohm_cm": 37, "current_weighted_mean_free_path_300K_nm": 3.2, "drude_lifetime_300K_fs": 7.6, "electronic_thermal_conductivity_by_wiedemann_franz_300K_W_per_m_K": 16, "plasma_energy_eV": 3.7, "plasma_energy_by_axis_eV": {"a": 3.1, "c": 4.7}, "root_mean_square_fermi_speed_1e6_m_per_s": 0.34, "states_of_both_spins_at_fermi_level_per_eV_per_atom": 0.92, "electron_phonon_coupling_lambda": 0.55, "transport_electron_phonon_coupling": 0.61, "phonon_energy_below_which_half_of_the_transport_coupling_lies_meV": 11, "phonon_energy_below_which_half_of_the_resistivity_at_77K_lies_meV": 11}, "ground_state": {"method": "r²SCAN", "program": "dft", "energy_above_hull_meV_per_atom": 37, "magnetic_order": "none"}, "notes_on_the_results": {"notes": ["In μΩ cm, the resistivity is 1207 times the transport coupling, λ_tr, over the square of the plasma energy in eV, times 0.97 for how fully 300 K excites the phonons, and times 0.90 for the rest: the current favours the states that scatter least, and the bands change within kT of the Fermi level. The rise with temperature and the value at 77 K are by Ziman's formula, which at 77 K lay 10 to 80% above the full Boltzmann equation in our tests.", "The wire is a square one along c, the best of three directions at right angles, whose walls scatter every electron diffusely. Wires in other directions may differ: in our two tests on cubic metals, they gave up to 7% more in NiAl, and about twice as much in ReO₃.", "The mean free path isn't scaled to the converged plasma energy, and its convergence with the mesh for the Fermi surface wasn't checked. With an eighth of the points on the mesh for the Fermi surface, the resistivity comes out within 1%, and the wire's differs by under 1%. The full mesh's density of states is within 3% of the converged one. The phonons' own mesh wasn't refined. The phonons were calculated directly at none of the wavevectors that would double the primitive cell, so an instability there could be missed."]}, "run_times": {"this_property": ["r²SCAN single point, 2 runs (6 atoms): 5 s (96 k-points) and 10 s (720 k-points) on 4 vCPUs (AMD EPYC).", "r²SCAN relaxation (6 atoms, 7×7×7 k-mesh, 2 steps): 9 s on 4 vCPUs (AMD EPYC).", "r²SCAN DFPT electron–phonon coupling with its ground state, Boltzmann resistivity and Eliashberg equations (6 atoms, 6×6×6 k-mesh, 3×3×3 q-mesh, 16×16×16 fine k- and q-mesh): 5.7 min on 60 vCPUs (Intel Xeon).", "Together these used 5.7 vCPU-hours."]}}